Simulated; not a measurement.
{"formula": "Ga2SeS", "space_group": "P-3m1", "property": "band gap under pressure", "method": {"name": "r²SCAN+rVV10, from cells of slightly less and more volume with the shape and atoms relaxed, at 0 K", "program": "dft", "known_error": "In our tests of r²SCAN on nine mostly stiff crystals without moments, the gap's dE/d ln V was on average 1.0 eV from the measured one and its dE/dP 7 meV per GPa, though a soft crystal's error per GPa can be many times that."}, "notes": ["Its molecules, chains or layers are only weakly bound to one another, so the modulus, and any slope per GPa, is rough.", "The remaining notes are on the crystal's structure and ground state.", "The gap in r²SCAN+rVV10 is typically 20 to 30% too narrow, by our tests."], "caution": "Some of these results are doubtful; see the notes after them.", "structure": {"cell": {"a": 3.668, "c": 15.828}, "sites": [["Ga", "2d", "1/3", "2/3", 0.1655], ["Ga", "2d", "1/3", "2/3", 0.3193], ["Se", "2d", "1/3", "2/3", 0.6051], ["S", "2d", "1/3", "2/3", 0.8996]], "relaxed_in": "r²SCAN+rVV10", "starting_structure": "a calculated one from the Materials Project"}, "values": {"gap_slope_with_pressure_meV_per_GPa": -161, "gap_slope_with_log_volume_eV": 4.53, "least_direct_gap_slope_with_log_volume_eV": 0.74, "hydrostatic_bulk_modulus_GPa": 28.2}, "ground_state": {"method": "r²SCAN+rVV10", "program": "dft", "energy_above_hull_meV_per_atom": 11, "band_gap_eV": 1.7, "magnetic_order": "none"}, "notes_on_the_results": {"notes": ["With 2% less and more volume (steps of 0.02 in ln V), and the shape and atoms relaxed, the pressure changes by +0.64 and −0.49 GPa, which is a bulk modulus of 28.2 GPa. Each 1% of volume changes a by 0.15% and c by 0.70%.", "The r²SCAN+rVV10 gap changes by −93 meV when squeezed and by +88 meV when stretched, so dE/d ln V is 4.53 eV and dE/dP is −160.7 meV per GPa.", "The least direct gap changes by −15 meV when squeezed and by +15 meV when stretched, so its dE/d ln V is 0.74 eV and its dE/dP is −26.4 meV per GPa.", "A slope of under 1 eV in the volume is within the method's error, so even its sign is unsure."]}, "run_times": {"this_property": ["r²SCAN+rVV10 relaxation in a fixed cell, 7 runs (8 atoms, 300 k-points): from 7 s (1 step) to 12 s (4 steps) on 16 vCPUs (AMD EPYC), summing to 70 s.", "r²SCAN+rVV10 single point with band energies, 3 runs (8 atoms, bands at 33 k-points): from 9 s to 10 s (both of those: 72 k-points) on 4 vCPUs (AMD EPYC), summing to 29 s.", "Together these used 21 vCPU-minutes."]}}